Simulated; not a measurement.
{"formula": "LaBTeO5", "space_group": "Pbca", "property": "band gap", "method": {"name": "HSE06, without phonons or spin–orbit coupling, but for the values that name the coupling", "program": "dft", "known_error": "In our tests on crystals other than halides to which it gave 4 to 6 eV, HSE06 missed 14 measured band gaps by 0.4 eV on average, nearly always too narrow, and 28 edges of absorption by as much, either way."}, "notes": ["HSE06's band edges were sought on its k-mesh, at points where the ground state's bands lie at or near their edges, and where its own levels pointed to a narrower gap. So a place that symmetry doesn't fix is usually taken from those bands, and is only rough.", "The change that spin–orbit coupling makes to the gap is from HSE06 made self-consistent with it.", "Coordinates of k are in the reciprocal axes of the conventional cell."], "values": {"band_gap_eV": 5.37, "gap_type": "direct", "valence_top_at": "near k = (0, 0.17, 0)", "conduction_bottom_at": "near k = (0, 0.17, 0)", "least_direct_gap_eV": 5.37, "band_gap_with_spin_orbit_eV": 5.33, "least_direct_gap_with_spin_orbit_eV": 5.33}, "structure": {"cell": {"a": 6.984, "b": 11.632, "c": 10.807}, "sites": [["La", "8c", 0.0294, 0.1769, 0.0102], ["B", "8c", 0.2363, 0.2307, 0.246], ["Te", "8c", 0.0863, 0.5041, 0.8599], ["O", "8c", 0.0261, 0.6047, 0.0291], ["O", "8c", 0.14, 0.1245, 0.2319], ["O", "8c", 0.1623, 0.5055, 0.4179], ["O", "8c", 0.2188, 0.7318, 0.8616], ["O", "8c", 0.2331, 0.709, 0.6402]], "relaxed_in": "r²SCAN", "starting_structure": "a calculated one from the Open Quantum Materials Database"}, "ground_state": {"method": "r²SCAN", "program": "dft", "energy_above_hull_meV_per_atom": 0, "band_gap_eV": 4.37, "band_gap_with_spin_orbit_eV": 4.34, "magnetic_order": "none"}, "run_times": {"this_property": ["HSE06 single point with band energies, 2 runs (64 atoms, 8 k-points): 31 s (bands at 1 k-point) and 55 s (bands at 5 k-points) on 32 vCPUs (AMD EPYC).", "HSE06+SOC single point with band energies (64 atoms, 8 k-points, bands at 1 k-point): 4.1 min on 32 vCPUs (AMD EPYC).", "Together these used 3.0 vCPU-hours."]}}